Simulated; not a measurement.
{"formula": "AgCuF4", "space_group": "I4/mcm", "property": "relaxed structure and formation energy", "method": {"name": "r²SCAN+U (U = 3 eV on Cu)", "program": "dft", "known_error": "On oxides, oxysalts and halides of mono- and divalent Cu in our tests, each left out of the fit of its elements' energies, it missed measured formation enthalpies by 0.02 eV per atom on average. Its competing phases and elements may have used any of our builds. Put on one zero, their energies agreed within 0.13 meV per atom in nine of ten, but about one magnetic run in fifty ended in another state."}, "notes": ["A learned potential took the relaxation's first steps, and DFT finished it. No distortion of lower symmetry was looked for, except any that an order of spins or orbitals brings, so the crystal may be unstable against one.", "The hull is built from a list of measured and predicted phases of these elements, in the same method. Most of those were relaxed by a learned potential and then loosely by DFT, which in a few left the potential's cell as it was.", "The energies of the metals with a U, and of O₂, F₂ and Cl₂, each have a shift that is fitted to measured formation enthalpies.", "The states at the Fermi level are averaged over about 0.1 eV.", "The formation energy is relative to fcc Ag, Cu's fitted energy and F₂'s fitted energy.", "Our list of phases has no other structure of this formula, so none was compared.", "r²SCAN+U can choose the wrong magnetic order, or give one to a crystal that really has none."], "caution": "Some of these results are doubtful; see the notes after them.", "structure": {"cell": {"a": 5.32, "c": 10.309}, "sites": [["Ag", "4a", 0, 0, 0.25], ["Cu", "4d", 0, 0.5, 0], ["F", "16l", 0.1808, 0.6808, 0.1253]], "relaxed_in": "r²SCAN+U (U = 3 eV on Cu)", "before_relaxation": {"source": "a calculated one from the Open Quantum Materials Database", "space_group": "I4/mcm", "cell": {"a": 5.29, "c": 10.229}, "sites": [["Ag", "4a", 0, 0, 0.25], ["Cu", "4d", 0, 0.5, 0], ["F", "16l", 0.1748, 0.6748, 0.1236]]}}, "values": {"formation_energy_eV_per_atom": -1.517, "energy_above_hull_meV_per_atom": 93, "band_gap_eV": 0.0, "states_at_fermi_level_per_eV_per_atom": 0.62, "unenhanced_sommerfeld_coefficient_mJ_per_K2_per_mol_of_atoms": 1.45, "density_g_per_cm3": 5.63, "volume_Å3_per_atom": 12.16, "magnetic_order": "ferrimagnetic", "kind_of_order_is_decided_in_this_method": false, "net_moment_μB_per_formula_unit": 0.0, "dimensions_of_bonding": 3, "is_polar": false, "nearest_neighbours_Å": {"Cu–F": 1.88, "Ag–F": 2.34}, "neighbours": {"Ag": "8 F at 2.34 Å", "Cu": "4 F at 1.88 Å [CuF₄ square]", "F": "1 Cu at 1.88 Å and 2 Ag at 2.34 Å"}, "shortest_distances_of_other_pairs_Å": {"Ag–Cu": 3.7, "Ag–Ag": 3.76, "Cu–Cu": 3.76}, "lowest_mixture_of_other_formulas": [{"formula": "AgF2", "space_group": "Pbca", "share_of_atoms": 0.5, "formation_energy_eV_per_atom": -1.342, "structure_is_from": "the Materials Project"}, {"formula": "CuF2", "space_group": "P2_1/c", "share_of_atoms": 0.5, "formation_energy_eV_per_atom": -1.878, "structure_is_from": "the Materials Project"}], "energy_above_that_mixture_meV_per_atom": 93}, "notes_on_the_results": {"notes": ["Through its 8 F, Ag shares edges with 4 Ag, and corners with 8 Cu. Through its 4 F, Cu shares corners with 8 Ag.", "The magnetic order is undecided, since the lowest states are too close to rank with confidence.", "Occupations of the d shells' natural orbitals, out of 1 for each spin, with U = 3 eV on Cu: Cu, majority 0.99 × 4, 0.95 and minority 1.00 × 2, 0.99, 0.98, 0.26.", "The electrons with a U may settle in several states, and this is the lowest that a search found in this cell.", "The crystal comes out as a metal with its U, which suits insulators: a U favours moments, and an order of charges or orbitals that would open a gap can be missed."]}, "run_times": {"relaxation_and_ground_state": ["The learned potential PET-MAD, first guess at the structure, which DFT may not use (12 atoms): 11 s on 4 vCPUs (Intel Xeon).", "r²SCAN+U single point, 10 runs (12 atoms): from 7 s (32 k-points, spin-polarised, light settings) to 32 s (200 k-points, spin-polarised, light settings) on 4 vCPUs (AMD EPYC), summing to 2.6 min.", "r²SCAN+U single point, 8 runs (spin-polarised): from 11 s (24 atoms, 100 k-points, light settings) to 63 s (24 atoms, 300 k-points) on 16 vCPUs (AMD EPYC), summing to 3.0 min.", "r²SCAN+U search for the lowest filling of the orbitals, 2 runs (12 atoms, 16 k-points, spin-polarised, light settings): 7 to 56 s each on 4 vCPUs (AMD EPYC).", "r²SCAN+U relaxation, 4 runs: from 11 s (12 atoms, 245 k-points, 7 steps) to 32 s (24 atoms, 128 k-points, spin-polarised, 5 steps) on 16 vCPUs (AMD EPYC), summing to 78 s.", "r²SCAN+U single point (12 atoms, 200 k-points, spin-polarised, light settings): 43 s on 4 vCPUs (AMD EPYC).", "r²SCAN+U single point with band energies, 2 runs (12 atoms, 600 k-points, spin-polarised): 10 s (bands at 7 k-points) and 19 s (bands at 153 k-points) on 16 vCPUs (AMD EPYC).", "Together these used 95 vCPU-minutes."]}}